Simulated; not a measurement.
{"formula": "MnTa2O6", "space_group": "P4_2/mnm", "property": "electronic permittivity and Born charges", "method": {"name": "HSE06 perturbation theory, with the ions held, on the structure from r²SCAN+U (U = 1.7 eV on Mn), in its magnetic order and averaged over that order's domains", "program": "dft", "known_error": "In our tests of HSE06 on 15 magnetic insulators, beside four in which it gave no value or didn't finish, the electronic permittivity was typically 6% from the measured one, and no crystal's mean error was much over 10%, except in two compounds of Eu, whose values were 20 and 51% too high."}, "notes": ["The indices and the reflectance, at normal incidence, hold well below the gap and above the vibrations, and the polarisability is by Clausius and Mossotti's relation. A single permittivity is a mean over directions, and the single index and the reflectance follow from the mean electronic permittivity. The principal indices are listed lowest first, and the birefringence is their spread.", "Tensors have x along a and y in the plane of a and b, and a Born tensor is that of the atom at its site's listed position, with a row for each direction of the field. An element's sites are numbered in the structure's order.", "The structure's stability wasn't tested in HSE06.", "The values leave out spin–orbit coupling.", "The remaining notes are on the crystal's structure and ground state.", "In our tests on oxides of divalent Mn or Ni, the gap in r²SCAN with a U was mostly too narrow, by up to 1.8 eV.", "r²SCAN+U can choose the wrong magnetic order, or give one to a crystal that really has none."], "structure": {"cell": {"a": 4.78, "c": 9.316}, "sites": [["Mn", "2a", 0, 0, 0], ["Ta", "4e", 0, 0, 0.3324], ["O", "4f", 0.315, 0.315, 0], ["O", "8j", 0.2929, 0.2929, 0.3182]], "relaxed_in": "r²SCAN+U (U = 1.7 eV on Mn)", "starting_structure": "a guess, made by putting other elements into another crystal's structure, and relaxing or resizing it with learned potentials"}, "values": {"electronic_permittivity": 4.8, "refractive_index": 2.19, "principal_refractive_indices": [2.177, 2.177, 2.221], "birefringence": 0.044, "reflectance_below_the_gap": 0.139, "electronic_polarisability_Å3_per_formula_unit": 14.2, "electronic_permittivity_tensor": [[4.74, 0, 0], [0, 4.74, 0], [0, 0, 4.93]], "born_charges_e": [{"site": "Mn", "mean": 2.59, "tensor": [[2.53, 0.26, 0], [0.26, 2.53, 0], [0, 0, 2.71]]}, {"site": "Ta", "mean": 7.22, "tensor": [[7.03, 0.8, 0], [0.8, 7.03, 0], [0, 0, 7.6]]}, {"site": "O1", "mean": -2.65, "tensor": [[-2.0, -0.76, 0], [-0.76, -2.0, 0], [0, 0, -3.95]]}, {"site": "O2", "mean": -2.93, "tensor": [[-3.15, -1.8, 0.88], [-1.8, -3.15, 0.88], [0.73, 0.73, -2.5]]}]}, "measured": ["Measured on MnTa2O6 (manganotantalite, Pbcn): size of the birefringence 0.15 (single crystal, at 589 nm)."], "ground_state": {"method": "r²SCAN+U", "program": "dft", "energy_above_hull_meV_per_atom": 10, "magnetic_order": "antiferromagnetic"}, "notes_on_the_results": {"notes": ["The remaining notes are on the crystal's structure and ground state.", "The crystal's relaxation began in space group P2_1/c with 18 atoms in the primitive cell, and ended within 0.03 Å of the higher symmetry of space group P4_2/mnm.", "The crystal lies 10 meV per atom above another structure of this formula, a measured one (COD 8103683) in space group Pbcn."]}, "run_times": {"this_property": ["HSE06 single point (36 atoms, 12 k-points, spin-polarised): 98 s on 16 vCPUs (Intel Xeon).", "HSE06 DFPT permittivity and Born charges with their ground state (36 atoms, 12 k-points, further k-points of its own for the field's response, spin-polarised): 13 min on 32 vCPUs (Intel Xeon).", "Together these used 7.5 vCPU-hours."]}}